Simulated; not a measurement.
{"formula": "Sc3Ni8Au", "space_group": "R3m", "property": "Bader charges", "method": {"name": "r²SCAN, with Bader's analysis of the density", "program": "our DFT code", "known_error": "In our tests on over 100 crystals, our DFT code's and VASP's mean charges of an element differed by 0.01 e in the median, and by about 0.3 e at most, in perchlorates, where our DFT code's match a calculation with all the electrons."}, "notes": ["Sites are numbered by element in the order of the structure's list, and are given only where an element's atoms differ by 0.05 e or more.", "A Bader charge is not an oxidation state: in a salt it's usually smaller, and in an alloy it also counts how the atoms share the space.", "Our own script averages the atoms' charges, and gives any maximum of the density on a bond between two like atoms of a non-metal or metalloid to those atoms.", "Electrons between the atoms, as in an electride, count as an atom's unless the density has a maximum there.", "The values leave out spin–orbit coupling."], "caution": "The crystal's structure or ground state is in some doubt; see the notes after the results.", "structure": {"cell": {"a": 4.807, "c": 23.66}, "sites": [["Sc", "3a", 0, 0, 0], ["Sc", "3a", 0, 0, 0.1301], ["Sc", "3a", 0, 0, 0.5139], ["Ni", "3a", 0, 0, 0.319], ["Ni", "3a", 0, 0, 0.8185], ["Ni", "9b", 0.1666, 0.8334, 0.403], ["Ni", "9b", 0.1684, 0.8316, 0.9009], ["Au", "3a", 0, 0, 0.6338]], "relaxed_in": "r²SCAN", "starting_structure": "a calculated one from the Open Quantum Materials Database"}, "values": {"mean_charges_e": {"Sc": 1.57, "Ni": -0.49, "Au": -0.8}, "charges_of_unlike_sites_e": {"Sc1": 1.61, "Sc2": 1.54, "Sc3": 1.55, "Ni1": -0.28, "Ni2": -0.65, "Ni3": -0.54, "Ni4": -0.45}, "mean_basin_volumes_Å3": {"Sc": 10.3, "Ni": 13.4, "Au": 19.9}}, "ground_state": {"method": "r²SCAN", "program": "our DFT code", "energy_above_hull_meV_per_atom": 0, "magnetic_order": "ferromagnetic", "kind_of_order_is_decided_in_this_method": false}, "notes_on_the_results": {"notes": ["The remaining notes are on the crystal's structure and ground state.", "The magnetic order is undecided, since the lowest states are too close to rank with confidence. DFT often gives a metal weak moments that the real one lacks, so this one's may not be real."]}, "run_times": {"this_property": ["Our DFT code, r²SCAN single point with Bader charges (12 atoms, 500 k-points, spin-polarised): 82 s on 16 vCPUs (AMD EPYC)."]}}